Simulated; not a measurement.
{"property": "migration barrier, by several methods", "host": "BN", "host_structure": "zinc-blende", "defect": "interstitial C", "charge": 0, "unpaired_electrons": 0, "definition": "The highest point of the lowest path that was found on which the guest can travel without end in at least one direction, counted from the defect's lowest form (a form is a relaxed local minimum), at a fixed charge and spin. As for diffusion in equilibrium, the path needn't pass through that form, though a guest that starts there has to get out of it first. The guest may take a host atom's site while that atom stays beside it (within 3.3 Å for the lowest form, unless the path has a lower one, and about 4.7 Å on the way, or 0.3 Å more in the larger cell). It leaves out the energy to form the defect, and any trapping at others. That path is r²SCAN's, for travel in all three dimensions, to within about 0.05 eV. A rough first look in r²SCAN tried the charges +4, +2, 0 and −2. This one was taken as the lowest of those over part of the gap. It needn't be the stable one at a given Fermi level.", "in_every_method": "The structures are r²SCAN's, in fixed supercells on the host's r²SCAN lattice, and the other methods' values are at those. A method shares the doubts of those that it builds on. There is no zero-point, thermal or spin–orbit term, and the two functionals have no added dispersion term. The values are for supercells with no spin polarisation, and a state with opposite moments on two parts of the defect can be lower.", "check_against_measurements": "Only the two functionals were set against measurements of anything like this defect. The search can miss a lower form or path, which no later method would mend, and a measured barrier can include trapping or be along a harder direction.", "methods": [{"method": "r²SCAN", "program": "dft", "how": "Plane-wave PAW DFT, on the host's r²SCAN lattice, with the supercell fixed and all atoms free. Forms were relaxed from many starts and joined by climbing-image elastic bands, in r²SCAN at 420 eV, in 128 sites with one mean-value k-point. The search then went on from its low forms and hops in 432 sites with the Γ point. In all it took 197 relaxations and 202 bands in r²SCAN. r²SCAN's barrier is from single points on the deciding structures, at 520 eV with one mean-value k-point. Those runs were made earlier, and aren't among the times below.", "known_error": "It missed 10 loosely measured barriers of interstitials, most in nitrides, by 0.43 eV on average (at worst 1.15 too low).", "barrier_eV": 1.81}, {"method": "HSE06", "program": "dft", "how": "r²SCAN's value, plus the change from r²SCAN to HSE06 in self-consistent single points, in 128 sites at 520 eV with one mean-value k-point.", "known_error": "With its own structures it did about as well as r²SCAN on those.", "doubts": ["Some of these results are doubtful; see the notes after them."], "barrier_eV": 1.89, "notes_on_the_results": {"doubts": ["In earlier runs, with structures that HSE06 relaxed itself, its barrier was 1.75 eV, so r²SCAN's may not suit this or the later methods."]}}, {"method": "RPA+ on r²SCAN's orbitals", "program": "dft", "how": "r²SCAN's value, plus the change from r²SCAN to exact exchange with random-phase correlation and a local short-range correction, evaluated once on r²SCAN's orbitals. That is for the whole cell of 128 sites at 500 eV, without the cores' correlation, at the one k-point (½, ½, 0).", "known_error": "It wasn't checked on this sort of defect, and was no nearer than r²SCAN to other guests' measured barriers. Another k-point moved its change by up to 0.24 eV in a test with a small gap, and by 0.03 or less in four others.", "barrier_eV": 1.92, "each_run_with_its_scf": ["15.2 minutes on 32 vCPUs, with 21 GiB", "13.7 minutes on 32 vCPUs, with 21 GiB"]}, {"method": "RPA+ on HSE06's orbitals", "program": "dft", "how": "HSE06's value, plus the change from HSE06 to exact exchange with random-phase correlation and a local short-range correction, evaluated once on HSE06's orbitals. That is for the whole cell of 128 sites at 500 eV, without the cores' correlation, at the one k-point (½, ½, 0).", "known_error": "It wasn't checked on this sort of defect, and was no nearer than r²SCAN to other guests' measured barriers. Other k-points moved its change by up to 0.05 eV in five hops in Si and Ge.", "barrier_eV": 1.92, "each_run_with_its_scf": ["15.6 minutes on 32 vCPUs, with 27 GiB", "16.6 minutes on 32 vCPUs, with 27 GiB"]}, {"method": "CCSD(T) embedded in RPA+", "program": "dft", "how": "The value in RPA+ on HSE06's orbitals, plus the change when coupled cluster with singles, doubles and perturbative triples replaces it for 36 electrons on and around 1 C, 5 B and 4 N, in the same cell and at the same k-point. It keeps about 8 to 11 virtual natural orbitals for each occupied one, with an MP2 correction for more. The rest of the crystal stays in RPA+.", "known_error": "It wasn't checked on this sort of defect, and was no nearer than r²SCAN to other guests' measured barriers. A larger region or more virtual orbitals moved it by up to 0.03 eV in five simple closed-shell hops.", "barrier_eV": 1.89, "each_run_with_its_scf_and_rpa": ["31.2 minutes on 32 vCPUs, with 27 GiB", "33.8 minutes on 32 vCPUs, with 28 GiB"]}], "warnings_in_those_runs": {"correlation_precision": "With these settings, the correlated method runs partly below double precision."}, "structures": {"about": "r²SCAN's places in the smaller cell, in Å, of the atoms near the change, at the minimum and then at the saddle, where like atoms are paired by nearness. The saddle needn't lie beside the minimum, so the arrows needn't show a single hop, and an atom's periodic image may be nearer to the guest than the place that is shown. A star marks CCSD(T)'s region.", "unit_cell_ang": [[3.61, 0.0, 0.0], [0.0, 3.61, 0.0], [0.0, 0.0, 3.61]], "supercell_ang": [[0.0, 7.219, 7.219], [7.219, 0.0, 7.219], [7.219, 7.219, 0.0]], "atoms": ["C* 0.00 0.00 0.00 → 0.12 -0.26 -0.49", "B* -0.93 0.99 -1.73 → -1.04 1.39 -1.68", "N* -0.03 0.00 -1.26 → -0.40 0.24 -1.58", "B* 0.90 -0.98 -1.72 → 1.01 -1.06 -1.48", "N* -1.78 1.79 -0.63 → -1.86 1.91 -0.61", "B* 0.92 1.03 0.51 → 0.90 0.89 0.32", "N* -0.01 1.89 -2.52 → -0.02 2.04 -2.53", "B* -0.93 -1.03 0.51 → -0.92 -0.99 0.36", "N* -1.86 0.02 -2.50 → -1.92 -0.07 -2.47", "B* -0.93 -0.91 -3.37 → -0.89 -0.92 -3.31", "B -2.71 2.71 -1.52 → -2.76 2.77 -1.52", "N 1.83 0.00 1.27 → 1.81 -0.01 1.20", "N -1.84 0.00 1.26 → -1.82 0.00 1.19", "N 1.83 -0.01 -2.49 → 1.82 -0.02 -2.41", "B 0.91 0.92 -3.37 → 0.87 0.91 -3.29", "B -0.91 2.74 -3.36 → -0.92 2.83 -3.39", "N -0.01 -1.88 -2.52 → 0.02 -1.87 -2.42", "N 0.00 -1.90 1.30 → 0.00 -1.85 1.23", "N -0.02 1.90 1.30 → -0.02 1.81 1.18", "B 0.88 2.71 -1.52 → 0.90 2.78 -1.52", "N 1.75 -1.79 -0.62 → 1.89 -1.90 -0.60", "B -0.90 2.72 0.30 → -0.91 2.75 0.30", "B -2.74 0.91 -3.35 → -2.74 0.93 -3.34", "N -1.78 -1.80 -0.59 → -1.83 -1.83 -0.60", "B 0.91 -0.92 2.15 → 0.90 -0.91 2.10", "B -0.92 0.93 2.15 → -0.91 0.90 2.09", "N -1.82 3.62 -2.42 → -1.83 3.66 -2.44", "B -2.69 -0.88 -1.51 → -2.74 -0.92 -1.50", "N 1.76 1.80 -0.59 → 1.77 1.81 -0.63", "B -2.69 0.89 0.29 → -2.71 0.90 0.29", "N -0.01 0.00 -4.24 → -0.02 0.01 -4.20", "N -0.01 3.62 -0.61 → -0.01 3.65 -0.61", "N -1.82 1.82 -4.24 → -1.82 1.83 -4.24", "B 0.89 -2.72 0.30 → 0.92 -2.74 0.30", "N -3.61 1.81 -2.42 → -3.63 1.82 -2.42", "B 2.68 -0.89 0.29 → 2.72 -0.92 0.30", "B 2.67 0.89 -1.51 → 2.69 0.89 -1.51", "B -0.90 -2.71 -1.52 → -0.90 -2.73 -1.51", "N -0.01 0.00 3.02 → -0.01 0.00 2.99", "N -3.60 0.00 -0.61 → -3.62 0.01 -0.61", "B -0.91 4.52 -1.51 → -0.92 4.54 -1.52"]}, "run_times": ["r²SCAN single point, in the DFT code, 2 runs (129 atoms): 8 to 10 s each on 16 vCPUs (AMD EPYC).", "HSE06 single point, in the DFT code, 2 runs (129 atoms): 31 to 35 s each on 16 vCPUs (AMD EPYC).", "RPA+ single point on r²SCAN's orbitals, in the DFT code, 2 runs (129 atoms): 821 to 917 s each on 32 vCPUs (AMD EPYC).", "RPA+ single point on HSE06's orbitals, in the DFT code, 2 runs (129 atoms): 938 to 1,001 s each on 32 vCPUs (AMD EPYC).", "CCSD(T) within RPA+ single point on HSE06's orbitals, in the DFT code, 2 runs (129 atoms): 1,876 to 2,030 s each on 32 vCPUs (AMD EPYC)."]}